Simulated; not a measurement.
{"formula": "YAu2In3", "space_group": "Pmc2_1", "property": "electric field gradients and quadrupole couplings", "method": {"name": "r²SCAN", "program": "dft", "known_error": "These runs use's own PAW data, which differ from the ground state's."}, "notes": ["The gradients are for atoms at rest. Vzz is the tensor's principal value of largest size. A coupling is the size of eQVzz/h, for the isotope's tabulated quadrupole moment Q (Stone, IAEA, INDC(NDS)-0833, 2021). A site's number counts its element's sites in the structure's order.", "Spin–orbit coupling is left out, which can move the gradients at and beside Au and In. In our tests it moved some heavy elements' by next to nothing, and Bi's in Bi₂Se₃ by over half."], "caution": "Some of these results are doubtful; see the notes after them.", "values": {"sites": {"Y": {"Vzz_1e21_V_per_m2": 3.97, "asymmetry": 0.37}, "Au1": {"Vzz_1e21_V_per_m2": 13.8, "asymmetry": 0.73, "Vzz_axis": "at 89° to its shortest bond (to In)", "isotope": "197Au", "quadrupole_coupling_size_MHz": 182, "highest_NQR_line_MHz": 98.7}, "Au2": {"Vzz_1e21_V_per_m2": 6.64, "asymmetry": 0.81, "Vzz_axis": "at 66° to its shortest bond (to In)", "isotope": "197Au", "quadrupole_coupling_size_MHz": 87.9, "highest_NQR_line_MHz": 48.5}, "In1": {"Vzz_1e21_V_per_m2": -10.8, "asymmetry": 0.58, "isotope": "115In", "quadrupole_coupling_size_MHz": 202, "highest_NQR_line_MHz": 32.7}, "In2": {"Vzz_1e21_V_per_m2": 2.73, "asymmetry": 0.39, "isotope": "115In", "quadrupole_coupling_size_MHz": 51.0, "highest_NQR_line_MHz": 8.39}, "In3": {"Vzz_1e21_V_per_m2": -6.55, "asymmetry": 0.62, "isotope": "115In", "quadrupole_coupling_size_MHz": 122, "highest_NQR_line_MHz": 19.7}}}, "structure": {"cell": {"a": 4.366, "b": 8.308, "c": 7.468}, "sites": [["Y", "2a", 0, 0.082, 0], ["Au", "2a", 0, 0.3858, 0.2315], ["Au", "2b", 0.5, 0.115, 0.7156], ["In", "2a", 0, 0.3064, 0.6145], ["In", "2b", 0.5, 0.1984, 0.336], ["In", "2b", 0.5, 0.4075, 0.9394]], "relaxed_in": "r²SCAN", "starting_structure": "a calculated one from the Alexandria database"}, "ground_state": {"method": "r²SCAN", "program": "dft", "energy_above_hull_meV_per_atom": 57, "magnetic_order": "none"}, "notes_on_the_results": {"notes": ["At Au2, a coarser mesh of k-points changes the gradient by 9%.", "By Löwdin's projections in the DFT code, Au1's d orbitals hold 9.60 electrons, and dxy + dx²−y² − (dxz + dyz)/2 − dz² is −0.02, with z along the axis of Vzz; Au2's d orbitals hold 9.59 electrons, and dxy + dx²−y² − (dxz + dyz)/2 − dz² is −0.02, with z along the axis of Vzz. These counts move charge from anions to cations, so they compare only between sites with like neighbours, and to about 0.03 electron. A positive imbalance makes Vzz more positive, but uneven p orbitals, which aren't counted, often outweigh it.", "The gradient at Au1 and Au2 is less sure than the known error says. Those of linear gold(I) were 11 to 38% too small, and those of square-planar gold(III) up to 1.9 mm/s off, most of all where the measured one is near zero.", "At Y, In1, In2 and In3, a coarser mesh of k-points may change the gradient by up to a quarter, or by 0.04 × 10²¹ V/m² where it is small.", "Where the asymmetry is near 1, Vzz's sign and axis say little."]}, "run_times": {"this_property": ["r²SCAN single point with electric field gradients (12 atoms, 720 k-points): 1.8 min on 4 vCPUs (Intel Xeon).", "r²SCAN single point with electric field gradients on a coarser k-mesh as a check (12 atoms, 320 k-points): 36 s on 4 vCPUs (Intel Xeon).", "r²SCAN single point (12 atoms, 320 k-points): 2.7 min on 4 vCPUs (Intel Xeon).", "Together these used 21 vCPU-minutes."]}}